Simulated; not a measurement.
{"formula": "Pb6Sb2O13", "space_group": "Imm2", "property": "Mössbauer parameters", "of": {"nucleus": "121Sb"}, "method": {"name": "r²SCAN", "program": "dft", "known_error": "In our tests its isomer shifts missed 16 measured ones by 0.5 mm/s on average, and its quadrupole couplings missed 83 measured ones of various elements, three of them Sb's, by 10% in the median."}, "notes": ["The parameters are for atoms at rest. Velocities are for the γ ray of 37.13 keV. The coupling is eQVzz, for the ground level's tabulated quadrupole moment Q of −543 mb (Stone, IAEA, INDC(NDS)-0833, 2021).", "The isomer shift is against InSb, from the density at the nucleus by a straight line that is fitted to the measured shifts of 16 sites. In our tests that line put InSb itself at +0.47 mm/s, and not at zero. How well it ranks similar crystals hasn't been tested.", "Spin–orbit coupling is left out, which can move the gradients at and beside Pb and Sb. In our tests it moved some heavy elements' by next to nothing, and Bi's in Bi₂Se₃ by over half.", "The remaining notes are on the crystal's structure and ground state.", "The gap in r²SCAN is typically 20 to 30% too narrow, by our tests."], "structure": {"cell": {"a": 7.583, "b": 7.647, "c": 10.816}, "sites": [["Pb", "4c", 0.2499, 0, 0], ["Pb", "4c", 0.2528, 0, 0.4992], ["Pb", "4d", 0, 0.2466, 0.7467], ["Sb", "4d", 0, 0.2506, 0.2513], ["O", "2a", 0, 0, 0.3094], ["O", "2a", 0, 0, 0.6165], ["O", "2a", 0, 0, 0.9081], ["O", "2b", 0, 0.5, 0.1942], ["O", "2b", 0, 0.5, 0.589], ["O", "8e", 0.1893, 0.2866, 0.3743], ["O", "8e", 0.192, 0.2149, 0.1283]], "relaxed_in": "r²SCAN", "starting_structure": "a guess, made by putting other elements into another crystal's structure, and relaxing or resizing it with learned potentials"}, "values": {"sites": {"Sb": {"isomer_shift_mm_per_s": 8.05, "quadrupole_coupling_mm_per_s": -3.02, "Vzz_1e21_V_per_m2": 6.88, "asymmetry": 0.29, "Vzz_axis": "towards a neighbouring O"}}}, "ground_state": {"method": "r²SCAN", "program": "dft", "energy_above_hull_meV_per_atom": 0, "magnetic_order": "none"}, "notes_on_the_results": {"notes": ["By Löwdin's projections, Sb's valence shell holds 1.00 s and 1.77 p electrons, of which the p orbital along the axis of Vzz holds 0.58 electrons, and the two across it 0.59 each on average. These counts move charge from anions to cations, so they compare only between sites with like neighbours, and to about 0.03 electron. In our tests an imbalance of under 0.2 electron followed the gradient poorly. In a few test crystals an s electron was worth about −19 mm/s of shift, and a p electron +1."]}, "run_times": {"this_property": ["r²SCAN single point with electric field gradients (21 atoms, 5×5×5 k-mesh): 65 s on 4 vCPUs (Intel Xeon).", "r²SCAN single point (21 atoms, 5×5×5 k-mesh): 1.9 min on 4 vCPUs (Intel Xeon).", "Together these used 12 vCPU-minutes."]}}